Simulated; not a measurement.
{"formula": "MgPt4P6", "space_group": "C2/c", "property": "band gap", "method": {"name": "HSE06, without phonons or spin–orbit coupling, but for the values that name the coupling", "program": "dft", "known_error": "In our tests HSE06 closed several narrow gaps, of up to 0.3 eV, and an optical one of 0.75 eV. A zero can also be false where the real crystal has a lower symmetry."}, "values": {"band_gap_eV": 0.0, "band_gap_with_spin_orbit_eV": 0.0}, "structure": {"cell": {"a": 8.091, "b": 7.957, "c": 11.428, "beta": 90.99}, "sites": [["Mg", "4e", 0, 0.0897, 0.25], ["Pt", "4a", 0, 0, 0], ["Pt", "4b", 0, 0.5, 0], ["Pt", "8f", 0.2204, 0.214, 0.7499], ["P", "8f", 0.1109, 0.4823, 0.6952], ["P", "8f", 0.1375, 0.2463, 0.9476], ["P", "8f", 0.2478, 0.3629, 0.4458]], "relaxed_in": "r²SCAN", "starting_structure": "a guess, made by putting other elements into another crystal's structure, and relaxing or resizing it with learned potentials"}, "ground_state": {"method": "r²SCAN", "program": "dft", "energy_above_hull_meV_per_atom": 35, "band_gap_eV": 0.0, "band_gap_with_spin_orbit_eV": 0.0, "magnetic_order": "none"}, "notes_on_the_results": {"notes": ["The valence and conduction bands overlap, by at least 0.08 eV.", "When HSE06 is made self-consistent with spin–orbit coupling, any gap is still under 0.05 eV."]}, "run_times": {"this_property": ["HSE06 single point with band energies (22 atoms, 48 k-points, bands at 8 k-points): 32 s on 16 vCPUs (AMD EPYC).", "HSE06+SOC single point with band energies (22 atoms, 48 k-points, bands at 2 k-points): 12 min on 16 vCPUs (Intel Xeon).", "Together these used 3.3 vCPU-hours."]}}